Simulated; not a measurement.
{"formula": "CsK2MgBr5", "space_group": "Immm", "property": "spin–orbit splittings at the band edges", "method": {"name": "r²SCAN with spin–orbit coupling", "program": "dft", "known_error": "In our tests on 11 semiconductors with no atom heavier than tellurium, r²SCAN's split-off energies were typically 5% under the measured ones (in Carrier and Wei, arXiv:cond-mat/0403409), while its gaps are usually too narrow, and its spin splittings have had only one test against measurement (Sakano et al., arXiv:1205.3005)."}, "notes": ["The bands, and so the gap, were made self-consistent with spin–orbit coupling, with no atom moved.", "The crystal has an inversion, which with time reversal keeps every level twofold, so no band's spins are split.", "Coordinates of k are in the reciprocal axes of the conventional cell.", "The remaining notes are on the crystal's structure and ground state.", "The gap of a halide in r²SCAN+rVV10 is typically 25 to 35% too narrow, by our tests."], "values": {"r²SCAN_gap_without_the_coupling_eV": 4.64, "r²SCAN_gap_with_the_coupling_eV": 4.6, "valence_top_at": "near k = (0.33, 0, 1)", "conduction_bottom_at": "Γ", "valence_spin_splitting_meV": 0, "valence_spin_splitting_coefficient_α_eV_Å": 0, "conduction_spin_splitting_meV": 0, "conduction_spin_splitting_coefficient_α_eV_Å": 0}, "structure": {"cell": {"a": 5.181, "b": 7.764, "c": 15.295}, "sites": [["Cs", "2a", 0, 0, 0], ["K", "4j", 0.5, 0, 0.2918], ["Mg", "2c", 0.5, 0.5, 0], ["Br", "2d", 0.5, 0, 0.5], ["Br", "8l", 0, 0.2406, 0.3727]], "relaxed_in": "r²SCAN+rVV10", "starting_structure": "a calculated one from the Alexandria database"}, "ground_state": {"method": "r²SCAN+rVV10", "program": "dft", "energy_above_hull_meV_per_atom": 28, "magnetic_order": "none"}, "notes_on_the_results": {"notes": ["Without the coupling, neither edge is a threefold level that lies clear of the other bands, so no split-off energy is given."]}, "run_times": {"this_property": ["r²SCAN single point, 2 runs (9 atoms): 7 s (45 k-points) and 8 s (135 k-points) on 4 vCPUs (Intel Xeon).", "r²SCAN single point with band energies, 2 runs (9 atoms, 45 k-points): 8 s (bands at 26 k-points) and 10 s (bands at 48 k-points) on 4 vCPUs (Intel Xeon).", "r²SCAN+SOC single point with band energies (9 atoms, 45 k-points, with a search for the band edges over many further k-points): 9 s on 16 vCPUs (AMD EPYC).", "Together these used 4.6 vCPU-minutes."]}}